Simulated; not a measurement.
{"molecule": "ScEt3", "what": "How triethylscandium ionises, takes up an electron and breaks into ions, in the gas", "formula": "C6H15Sc", "ligands": {"Et": "ethyl"}, "about": "Each species is calculated as one molecule in vacuum, in its lowest form found. Molecules are chosen to fill series, and some have never been made.", "note": "ScEt3 has 3 further Sc–C contacts at a bonding distance (2.54, 2.55, 2.56 Å) and 3 further Sc–H contacts at a bonding distance (2.23, 2.24, 2.25 Å).", "series": ["The ions of MEt3, in the gas", "The ions of ScEt2X, in the gas", "The ions of ScX3, in the gas", "The ions of ScH₃₋ₙEtₙ, in the gas", "The ions of ScEt₃₋ₙClₙ, in the gas", "The ions of ScEt₃₋ₙ(NH2)ₙ, in the gas", "The ions of ScEt₃₋ₙ(OH)ₙ, in the gas", "Ions by the loss of Et from MEt3, in the gas", "Ions by the loss of Et from ScEt2X, in the gas", "Ions by the loss of X from ScEt2X, in the gas", "Ions by the loss of X from ScX3, in the gas"], "method": {"program": "PySCF 2.15.1, with density fitting. Our own code converges most of its orbitals, by direct minimisation, moves the atoms, and does some of its sums in a faster order.", "structures": "Relaxed in ωB97X-D3(BJ) and def2-TZVP (def2-SVP on C and H past 12 atoms), with core potentials beyond Kr, and with diffuse s and p functions for an anion. Differences of its forces gave the harmonic vibrations. Hirshfeld's charges and spins rest on spherical, spin-restricted Hartree–Fock atoms in their ground configurations, with fractional fillings.", "search": "A neutral's shapes, conformers and spins were searched with the learned potential OrbMol-v2, and then with DFT. Each ion was relaxed in its likely spins, first in def2-SVP, from the neutral's structure, from forms that the potential proposed and, with up to 8 atoms, from stretched and bent ones. It's the lowest form that any start reached, even if its bonds changed. Other isomers weren't searched for, and may lie lower.", "energies": "Differences of single points on those structures, with all electrons and scalar relativity (X2C), in x2c-TZVPPall with diffuse s, p and d functions (on H, x2c-TZVPall with a diffuse s). Each electronic state is the lowest found in ωB97X-D3(BJ), and the other methods start from it. Open shells are unrestricted, and so is a singlet where that was found to lower it. The main method is ωB97M-V, whose VV10 term is added after convergence, and B2GP-PLYP is a double hybrid. Each species has the spin that is lowest in ωB97M-V, unless all three other functionals put another lower. PBE0, and r²SCAN more so, tend to spread a hole or an extra electron too widely, which makes such ions too stable. An anion counts only if it holds its electron, in ωB97M-V and at its own structure, since the energy of one that doesn't depends on the basis.", "CCSD(T)": "On BHandHLYP's determinant of the same state, in x2c-QZVPPall with diffuse s to f functions (on H, x2c-TZVPPall with diffuse s and p). The empty orbitals are cut to the natural ones with fillings over about 10⁻⁴, and MP2 adds the rest. The valence is correlated, with the outer core of groups 1 to 12 and the filled d shell of groups 13 and 14. It isn't extrapolated to a complete basis.", "shared_terms": "Every method's value includes the same spin–orbit shift, from two-component X2C with Boettger's screening, in a split-valence basis, with 30% exact and 70% non-collinear Slater exchange, whose spin part is scaled where a transition metal's spin would otherwise change. In tests that scaling itself lowered a state by up to 0.14 eV (2% of an ionisation energy), and which states had it isn't recorded. The shift can also miss much of a degenerate level's lowering, which matters most in small radicals of heavy metals. Adiabatic values and thresholds are for 0 K, with the same unscaled zero-point energies. Vertical ones have none. An affinity is positive where the anion lies below the neutral.", "neutrals_whose_search_was_refined_in_PBE0-D3(BJ)_in_dft": ["ScEt3", "ScEt2", "C2H5"]}, "checks_against_measurements": ["On 24 measured vertical ionisation energies of transition metals' compounds (d⁰ and d¹⁰ halides and oxides, metallocenes and two carbonyls), ωB97M-V is off by a mean of 0.22 eV (2.3%), which passes the limit of 5% that was set beforehand, as do its trends. It had no case like this one, so this counts as unchecked.", "On 23 measured adiabatic ionisation energies of transition metals' compounds (small oxides, carbonyls, Cp compounds and three monofluorides), ωB97M-V is off by a mean of 0.22 eV (2.9%), which passes the limit of 5% that was set beforehand, as do its trends. It had no case like this one, so this counts as unchecked.", "On 36 measured adiabatic electron affinities of transition metals' compounds (mostly oxides and carbonyls, with only two halides), ωB97M-V is off by a mean of 0.20 eV (9.8%), which passes the limit of 12% that was set beforehand, as do its trends. It had no case like this one, so this counts as unchecked.", "On 14 measured vertical detachment energies (two thirds of them of metal halides' closed-shell anions), ωB97M-V is off by a mean of 0.13 eV (2.7%), but that is too few to judge. It gave no value for 1 more. Its mean signed error is -2.0%, and its largest is 0.22 eV. Its differences between related molecules are 17% off, and 5 of the 5 that are clearly not zero have the right sign. The other methods' mean errors are PBE0-D3(BJ) 11.1% on 14, r²SCAN-D4 15.0% on 14, B2GP-PLYP-D3(BJ) 5.4% on 14, CCSD(T) 1.2% on 14.", "On 16 measured thresholds of dissociative ionisation (of halomethanes, three hydrides and three carbonyls), ωB97M-V is off by a mean of 0.25 eV (2.1%), which passes the limit of 3% that was set beforehand, as do its trends. It had no case like this one, so this counts as unchecked.", "Vertical affinities and the other thresholds have no check of their own."], "check_of_the_search": "120 of these molecules, of up to 25 atoms, were drawn at random and calculated again from other starts, with twice the search. Of 63 main-group ones, 59 kept their ionisation energies and adiabatic affinity within 0.05 eV (about 0.5% of an ionisation energy), and in 1 a value changed by over 0.2 eV or only one search found the ion. Of 57 with a transition metal, 54 kept their ionisation energies and adiabatic affinity within 0.05 eV (about 0.5% of an ionisation energy), and in none a value changed by over 0.2 eV or only one search found the ion.", "check_in_a_second_code": "Psi4 1.11 repeated ωB97M-V's single points for 56 small molecules drawn at random, from its own first guess and with no search for the electronic state. Of 99 adiabatic ionisation energies and affinities, 88 agree within 0.02 eV (about 0.2% of an ionisation energy, or 1% of an affinity), and 9 differ by over 0.1 eV. In 8 of those Psi4's total energies are the higher, as they would be if it stopped in a higher state. The median difference is 0.3 meV. ", "doubts": ["Some of these results are doubtful; see the notes after them."], "ionisation": {"vertical_ionisation_energy": {"eV": {"ωB97M-V": 7.94, "PBE0-D3(BJ)": 7.58, "r²SCAN-D4": 7.37, "B2GP-PLYP-D3(BJ)": 7.77, "CCSD(T)": 7.95}, "agreement": "They agree on its sign, and span 0.58 eV (7% of ωB97M-V's).", "of_which_eV": {"spin–orbit": 0.0}}, "adiabatic_ionisation_energy": {"eV": {"ωB97M-V": 7.16, "PBE0-D3(BJ)": 6.98, "r²SCAN-D4": 6.87, "B2GP-PLYP-D3(BJ)": 7.09, "CCSD(T)": 7.23}, "agreement": "They agree on its sign, and span 0.36 eV (5% of ωB97M-V's).", "of_which_eV": {"zero-point": -0.03, "spin–orbit": 0.0}}, "the_ion's_relaxation_from_the_neutral's_structure_in_ωB97M-V_eV": -0.75, "the_orbital_that_is_emptied_in_ωB97M-V": {"percent_on": {"C 2p": 69, "Sc 3d": 14, "H 1s": 8, "C 2s": 4}, "rms_radius_Å": 2.1, "without_that_electron_it_is_a": "doublet"}}, "attachment": {"adiabatic_electron_affinity": {"the_ion_is": "rearranged", "eV": {"ωB97M-V": 0.27, "PBE0-D3(BJ)": 0.42, "r²SCAN-D4": 0.37, "B2GP-PLYP-D3(BJ)": 0.37, "CCSD(T)": 0.44}, "agreement": "They agree on its sign, and span 0.17 eV (63% of ωB97M-V's).", "of_which_eV": {"zero-point": 0.04, "spin–orbit": 0.0}}, "anion's_vertical_detachment_energy": {"the_ion_is": "rearranged", "eV": {"ωB97M-V": 0.65, "PBE0-D3(BJ)": 0.78, "r²SCAN-D4": 0.8, "B2GP-PLYP-D3(BJ)": 0.76, "CCSD(T)": 0.86}, "agreement": "They agree on its sign, and span 0.21 eV (32% of ωB97M-V's).", "of_which_eV": {"spin–orbit": 0.0}}, "the_extra_electron's_orbital_in_the_relaxed_anion_in_ωB97M-V": {"percent_on": {"Sc 4s": 33, "Sc 3d": 32, "C 2p": 4, "beyond the free atoms' filled and partly filled shells": 27}, "rms_radius_Å": 2.5, "without_that_electron_it_is_a": "singlet"}, "notes": ["At the neutral's structure, ScEt3⁻ isn't bound in these calculations, so no vertical affinity is given.", "ScEt3⁻ has 3 stretched or broken Sc–H bonds (3.19, 3.34, 3.36 Å).", "A spectrum is unlikely to show the adiabatic value, since that form is so unlike the neutral, and a barrier may lie between them."]}, "breaking": {"a_threshold_is": "The least energy that an electron has to bring, for two parts at rest in their lowest forms. An ion can appear later than that, since no barrier or rate of breaking is calculated, and attachment happens only at the molecule's resonances, which aren't calculated either. A negative threshold means that the step gives out energy. To break a bond into neutrals or an ion pair, an electron usually has to excite the molecule first, which can take several eV more than the energy given. Only the breaks that are listed were calculated, and another, such as one within a ligand or the loss of H2 or HX, may need less.", "breaks": [{"parts": [{"species": "ScEt2", "name": "diethylscandium", "spins": {"ScEt2": "doublet", "ScEt2⁺": "singlet", "ScEt2⁻": "singlet"}, "in_ωB97M-V_eV": {"adiabatic ionisation energy, to ScEt2⁺ (rearranged)": 5.25, "adiabatic electron affinity": 0.75}, "notes": ["ScEt2⁺ has 2 new Sc–C contacts at a bonding distance (2.35 Å).", "In the search's def2-SVP, the lowest form with the neutral's bonds is a singlet 0.7 eV higher, which may not be a minimum."]}, {"species": "C2H5", "name": "ethyl radical", "spins": {"C2H5": "doublet", "C2H5⁺": "singlet", "C2H5⁻": "singlet"}, "in_ωB97M-V_eV": {"adiabatic ionisation energy": 7.99, "adiabatic electron affinity": -0.24}}], "thresholds": [{"bond dissociation energy at 0 K": "ScEt3 → ScEt2 + C2H5", "eV": {"ωB97M-V": 2.92, "PBE0-D3(BJ)": 2.76, "r²SCAN-D4": 2.75, "B2GP-PLYP-D3(BJ)": 2.9, "CCSD(T)": 3.07}, "agreement": "They agree on its sign, and span 0.32 eV (11% of ωB97M-V's).", "of_which_eV": {"zero-point": -0.11, "spin–orbit": 0.0}}, {"dissociative ionisation": "e⁻ + ScEt3 → ScEt2⁺ (rearranged) + C2H5 + 2 e⁻", "eV": {"ωB97M-V": 8.17, "PBE0-D3(BJ)": 8.03, "r²SCAN-D4": 7.9, "B2GP-PLYP-D3(BJ)": 8.18, "CCSD(T)": 8.32}, "agreement": "They agree on its sign, and span 0.42 eV (5% of ωB97M-V's).", "of_which_eV": {"zero-point": -0.08, "spin–orbit": 0.0}, "dissociation_energy_of_ScEt3⁺_into_these_in_ωB97M-V_eV": 1.01}, {"dissociative ionisation": "e⁻ + ScEt3 → ScEt2 + C2H5⁺ + 2 e⁻", "eV": {"ωB97M-V": 10.91, "PBE0-D3(BJ)": 10.93, "r²SCAN-D4": 11.04, "B2GP-PLYP-D3(BJ)": 10.99, "CCSD(T)": 11.16}, "agreement": "They agree on its sign, and span 0.25 eV (2% of ωB97M-V's).", "of_which_eV": {"zero-point": -0.07, "spin–orbit": 0.0}, "dissociation_energy_of_ScEt3⁺_into_these_in_ωB97M-V_eV": 3.75}, {"dissociative attachment": "e⁻ + ScEt3 → ScEt2⁻ + C2H5", "eV": {"ωB97M-V": 2.16, "PBE0-D3(BJ)": 2.1, "r²SCAN-D4": 2.02, "B2GP-PLYP-D3(BJ)": 2.12, "CCSD(T)": 2.11}, "agreement": "They agree on its sign, and span 0.14 eV (6% of ωB97M-V's).", "of_which_eV": {"zero-point": -0.15, "spin–orbit": 0.0}, "dissociation_energy_of_ScEt3⁻_into_these_in_ωB97M-V_eV": 2.44}, {"dissociative attachment": "e⁻ + ScEt3 → ScEt2 + C2H5⁻", "eV": {"ωB97M-V": 3.16, "PBE0-D3(BJ)": 3.15, "r²SCAN-D4": 3.19, "B2GP-PLYP-D3(BJ)": 3.24, "CCSD(T)": 3.29}, "agreement": "They agree on its sign, and span 0.14 eV (4% of ωB97M-V's).", "of_which_eV": {"zero-point": -0.15, "spin–orbit": 0.0}, "dissociation_energy_of_ScEt3⁻_into_these_in_ωB97M-V_eV": 3.43}, {"ion pair": "e⁻ + ScEt3 → ScEt2⁺ (rearranged) + C2H5⁻ + e⁻", "eV": {"ωB97M-V": 8.41, "PBE0-D3(BJ)": 8.42, "r²SCAN-D4": 8.34, "B2GP-PLYP-D3(BJ)": 8.52, "CCSD(T)": 8.55}, "agreement": "They agree on its sign, and span 0.21 eV (2% of ωB97M-V's).", "of_which_eV": {"zero-point": -0.12, "spin–orbit": 0.0}}]}], "notes": ["In ωB97M-V the lowest dissociative ionisation here is e⁻ + ScEt3 → ScEt2⁺ (rearranged) + C2H5 + 2 e⁻, at 8.17 eV. It's the lowest in the other methods too.", "Of the thresholds given, the lowest whose ion keeps its own bonds is e⁻ + ScEt3 → ScEt2 + C2H5⁺ + 2 e⁻, at 10.91 eV.", "In ωB97M-V the lowest dissociative attachment here is e⁻ + ScEt3 → ScEt2⁻ + C2H5, at 2.16 eV. It's the lowest in the other methods too."]}, "structures": [{"species": "ScEt3", "spin": "singlet", "in_ωB97X-D3(BJ)": {"parts": [{"part": "Sc", "count": 1, "Hirshfeld_charge_e": 0.51}, {"part": "Et", "count": 3, "distances_Å": {"Sc–C": 2.171}, "Hirshfeld_charge_e": -0.17}], "angles_degrees": {"C–Sc–C": [117, 118, 125]}, "zero_point_energy_eV": 5.148, "atoms_Å": "Sc 0.000 0.000 0.000; C -2.496 -0.350 -0.356; C -1.462 -1.400 -0.785; H -3.463 -0.743 -0.001; H -2.713 0.378 -1.157; H -2.164 0.273 0.527; H -1.552 -1.643 -1.855; H -1.577 -2.327 -0.198; C 1.738 -1.249 1.375; C 0.685 -0.342 2.031; H 2.670 -0.706 1.148; H 2.009 -2.154 1.942; H 1.406 -1.687 0.388; H 1.154 0.424 2.665; H -0.013 -0.934 2.649; C -0.015 2.503 -0.541; C 0.999 1.534 -1.167; H -0.391 2.163 0.468; H 0.364 3.512 -0.313; H -0.917 2.625 -1.164; H 2.021 1.755 -0.812; H 0.989 1.586 -2.266"}}, {"species": "ScEt3⁺", "spin": "doublet", "⟨S²⟩_in_ωB97M-V": 0.75, "starts_relaxed": {"by the learned potential": 28, "by DFT": 3}, "in_ωB97X-D3(BJ)": {"parts": [{"part": "Sc", "count": 1, "Hirshfeld_charge_e": 0.6, "Hirshfeld_spin": 0.12}, {"part": "Et", "count": 2, "distances_Å": {"Sc–C": 2.1}, "Hirshfeld_charge_e": -0.01, "Hirshfeld_spin": 0.01}, {"part": "Et", "count": 1, "distances_Å": {"Sc–C": 2.527}, "Hirshfeld_charge_e": 0.41, "Hirshfeld_spin": 0.86}], "angles_degrees": {"C–Sc–C": [115, 119, 120]}, "zero_point_energy_eV": 5.121, "atoms_Å": "Sc 0.000 0.000 0.000; C -2.464 -0.112 -0.511; C -1.448 -1.127 -1.022; H -3.259 -0.548 0.111; H -2.932 0.499 -1.296; H -2.024 0.685 0.184; H -1.332 -1.112 -2.117; H -1.665 -2.155 -0.694; C 1.395 -1.635 1.342; C 0.751 -0.692 2.311; H 2.098 -1.140 0.640; H 2.026 -2.362 1.892; H 0.671 -2.264 0.786; H 1.329 0.145 2.723; H -0.141 -1.005 2.867; C 0.518 2.293 -0.884; C 1.337 1.054 -1.230; H -0.250 2.131 -0.052; H 1.109 3.129 -0.483; H -0.100 2.669 -1.713; H 2.388 1.135 -0.911; H 1.297 0.792 -2.298"}}, {"species": "ScEt3⁻", "spin": "doublet", "⟨S²⟩_in_ωB97M-V": 0.75, "starts_relaxed": {"by the learned potential": 28, "by DFT": 3}, "in_ωB97X-D3(BJ)": {"parts": [{"part": "Sc", "count": 1, "Hirshfeld_charge_e": 0.13, "Hirshfeld_spin": 0.89}, {"part": "Et", "count": 3, "distances_Å": {"Sc–C": 2.241}, "Hirshfeld_charge_e": -0.38, "Hirshfeld_spin": 0.04}], "angles_degrees": {"C–Sc–C": [105, 107, 108]}, "zero_point_energy_eV": 5.112, "atoms_Å": "Sc 0.000 0.000 0.000; C -0.912 2.213 2.123; C 0.364 1.590 1.538; H -1.530 2.678 1.333; H -1.552 1.449 2.603; H -0.734 2.997 2.888; H 0.989 1.169 2.354; H 0.987 2.377 1.063; C -1.252 2.091 -1.910; C -1.688 0.774 -1.247; H -2.043 2.593 -2.506; H -0.912 2.830 -1.159; H -0.397 1.933 -2.593; H -2.004 0.045 -2.021; H -2.579 0.946 -0.608; C 2.650 1.162 -1.387; C 1.800 -0.117 -1.332; H 3.502 1.118 -2.098; H 3.077 1.404 -0.397; H 2.044 2.040 -1.679; H 2.432 -0.979 -1.030; H 1.428 -0.367 -2.349"}}], "notes_on_the_results": {"doubts": ["In the reference determinant of CCSD(T), ScEt2⁻ is a mixture of spins (⟨S²⟩ is 0.40, against 0.00 for a pure singlet), which makes CCSD(T) less sure."]}, "run_times": ["ωB97X-D3(BJ) relaxations of a neutral species, with its vibrations, and its single points in four functionals and with spin–orbit coupling, and its ions at that structure, its Hartree–Fock orbitals and its dipole in small fields, in PySCF (22 atoms): 704 s on 8 vCPUs (AMD EPYC).", "CCSD(T) in a quadruple-zeta basis, in PySCF, 5 runs (22 atoms): 1,928 to 12,044 s each on 32 vCPUs (AMD EPYC, Intel Xeon).", "search over the ions' shapes, conformers and spins, with the learned potential OrbMol-v2, 3 runs (7 to 22 atoms): 40 to 135 s each on 4 vCPUs (AMD EPYC).", "ωB97X-D3(BJ) relaxations of a cation, with its vibrations, and its single points in four functionals and with spin–orbit coupling, in PySCF (22 atoms): 1,352 s on 8 vCPUs (Intel Xeon).", "ωB97X-D3(BJ) relaxations of an anion, with its vibrations, and its single points in four functionals and with spin–orbit coupling, in PySCF (22 atoms): 1,745 s on 8 vCPUs (AMD EPYC).", "ωB97X-D3(BJ) relaxations of a neutral species, with its vibrations, and its single points in four functionals and with spin–orbit coupling, and its ions at that structure, its Hartree–Fock orbitals and its dipole in small fields, in PySCF, 2 runs (7 to 15 atoms): 108 to 1,332 s each on 4 vCPUs (AMD EPYC).", "CCSD(T) in a quadruple-zeta basis, in PySCF, 6 runs (15 atoms): 229 to 2,560 s each on 16 vCPUs (AMD EPYC, Intel Xeon).", "ωB97X-D3(BJ) relaxations of a cation, with its vibrations, and its single points in four functionals and with spin–orbit coupling, in PySCF, 2 runs (7 to 15 atoms): 83 to 507 s each on 4 vCPUs (AMD EPYC).", "ωB97X-D3(BJ) relaxations of an anion, with its vibrations, and its single points in four functionals and with spin–orbit coupling, in PySCF, 2 runs (7 to 15 atoms): 101 to 1,573 s each on 4 vCPUs (AMD EPYC, Intel Xeon).", "CCSD(T) in a quadruple-zeta basis, in PySCF, 3 runs (7 atoms): 15 to 39 s each on 4 vCPUs (AMD EPYC)."]}